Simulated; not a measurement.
{"formula": "AgNiS2", "space_group": "R-3m", "property": "relaxed structure and formation energy", "method": {"name": "r²SCAN", "program": "dft", "known_error": "On magnetic metals in our tests, it missed measured formation enthalpies by 0.08 eV per atom and volumes by 2% on average. Its competing phases and elements may have used any of our builds. Put on one zero, their energies agreed within 0.13 meV per atom in nine of ten, but about one magnetic run in fifty ended in another state."}, "notes": ["A learned potential took the relaxation's first steps, and DFT finished it. No distortion of lower symmetry was looked for, except any that an order of spins or orbitals brings, so the crystal may be unstable against one.", "The hull is built from a list of measured and predicted phases of these elements, in the same method. Most of those were relaxed by a learned potential and then loosely by DFT, which in a few left the potential's cell as it was.", "In our tests the cohesive energies of 22 transition metals missed by 0.4 eV per atom on average, and a compound carries its elements' errors in proportion.", "The states at the Fermi level are averaged over about 0.1 eV.", "The formation energy is relative to fcc Ag, ferromagnetic fcc Ni and orthorhombic S₈.", "Our list of phases has no other structure of this formula, so none was compared.", "Without a U, r²SCAN can turn an insulating sulfide or selenide with moments into a metal, as r²SCAN did GaV₄S₈ in our tests, though most such metals had no gap in HSE06 either.", "r²SCAN can give a metal moments that are too large, or that the real one lacks, and can choose the wrong order."], "caution": "Some of these results are doubtful; see the notes after them.", "structure": {"cell": {"a": 3.388, "c": 21.485}, "sites": [["Ag", "3a", 0, 0, 0], ["Ni", "3b", 0, 0, 0.5], ["S", "6c", 0, 0, 0.1104]], "relaxed_in": "r²SCAN", "before_relaxation": {"source": "a calculated one from the Alexandria database", "space_group": "R-3m", "cell": {"a": 3.389, "c": 21.6}, "sites": [["Ag", "3a", 0, 0, 0], ["Ni", "3b", 0, 0, 0.5], ["S", "6c", 0, 0, 0.1117]]}}, "values": {"formation_energy_eV_per_atom": -0.296, "energy_above_hull_meV_per_atom": 43, "cohesive_energy_eV_per_atom": 3.65, "band_gap_eV": 0.0, "states_at_fermi_level_per_eV_per_atom": 0.51, "unenhanced_sommerfeld_coefficient_mJ_per_K2_per_mol_of_atoms": 1.21, "density_g_per_cm3": 5.38, "volume_Å3_per_atom": 17.8, "magnetic_order": "antiferromagnetic", "kind_of_order_is_decided_in_this_method": true, "net_moment_μB_per_formula_unit": 0.0, "dimensions_of_bonding": 3, "is_polar": false, "nearest_neighbours_Å": {"Ni–S": 2.3, "Ag–S": 2.37}, "neighbours": {"Ag": "2 S at 2.37 Å (180° apart)", "Ni": "6 S at 2.30 Å [NiS₆ octahedron, angles 85 to 95°]", "S": "3 Ni at 2.30 Å and 1 Ag at 2.37 Å"}, "shortest_distances_of_other_pairs_Å": {"Ag–Ag": 3.39, "Ni–Ni": 3.39}, "lowest_mixture_of_other_formulas": [{"formula": "Ni3S4", "space_group": "Fd-3m", "share_of_atoms": 0.438, "formation_energy_eV_per_atom": -0.484, "structure_is_from": "the Materials Project"}, {"formula": "Ag2S", "space_group": "Cmcm", "share_of_atoms": 0.375, "formation_energy_eV_per_atom": -0.125, "structure_is_from": "the Materials Project"}, {"formula": "NiS2", "space_group": "Pa-3", "share_of_atoms": 0.188, "formation_energy_eV_per_atom": -0.429, "structure_is_from": "the Materials Project"}], "energy_above_that_mixture_meV_per_atom": 43}, "notes_on_the_results": {"notes": ["In a separate calculation of its elastic constants at 0 K, a strain lowered the structure's energy, so it came out mechanically unstable. These values are for it undistorted.", "Through its 6 S, Ni shares edges with 6 Ni. That count leaves out Ag.", "The Ni ions lie on a symmetry axis and, by a rough count from the net moment, may have their d level partly filled, and no run started from a Jahn–Teller distortion that alternates from ion to ion. So r²SCAN could have missed a gap that needs such a distortion, or an order of the orbitals or charges."]}, "run_times": {"relaxation_and_ground_state": ["The learned potential PET-OMat, first guess at the structure, which DFT may not use (4 atoms): 6 s on 4 vCPUs (AMD EPYC).", "r²SCAN single point, 10 runs: from 7 s (4 atoms, 722 k-points, light settings) to 19 s (8 atoms, 169 k-points, spin-polarised, light settings) on 4 vCPUs (AMD EPYC), summing to 2.0 min.", "r²SCAN single point, 6 runs (spin-polarised): from 7 s (8 atoms, 392 k-points, light settings) to 31 s (16 atoms, 400 k-points, light settings) on 16 vCPUs (AMD EPYC), summing to 98 s.", "r²SCAN relaxation (4 atoms, 675 k-points, spin-polarised, 6 steps): 17 s on 4 vCPUs (AMD EPYC).", "r²SCAN relaxation, 2 runs (spin-polarised): 18 s (4 atoms, 3,200 k-points, 4 steps) and 26 s (8 atoms, 1,600 k-points, 5 steps) on 16 vCPUs (AMD EPYC).", "r²SCAN single point with band energies (8 atoms, 1,600 k-points, bands at 165 k-points, spin-polarised): 18 s on 16 vCPUs (AMD EPYC).", "Together these used 52 vCPU-minutes."]}}